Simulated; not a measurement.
{"material": "amorphous As₂₃Sb₂₀Se₅₇", "family": "selector and phase-change alloys", "design": {"base": "Se", "second": "As", "second_percent": 23, "third": "Sb", "third_percent": 20, "fourth": null, "fourth_percent": 0}, "nominal_atomic_percent": {"As": 23.0, "Sb": 20.0, "Se": 57.0}, "method": "One cell of this glass, which learned potentials quenched from the melt and DFT then relaxed. One cell's values scatter about the glass's. The melts were cooled under a load, which was chosen to bring six trial glasses near their measured densities. So fast a quench leaves more disorder than a real glass has, and the composition may really crystallise or unmix. VASP then calculated the cells in r²SCAN+rVV10 at one k-point, without spin. A cell counts as relaxed if no force is over 0.15 eV/Å. A learned potential proposes how the ions follow a strain or a field, and directions in which it slides are pinned. That can leave one cell's modulus a fifth too high. The moduli are Voigt's averages, an upper bound. Neighbours are counted within 0.4 Å of the sum of their covalent radii but not across four-membered rings, and their means are over the atoms. The mean bond length averages each kind of bond's median. The formation energy is from the elements' crystals and molecules, whose runs had their own cutoff and k-meshes, with no correction. The electrons' responses are plain r²SCAN's. The spectrum is of independent electrons on a finer mesh, with the empty bands raised by HSE06's shift. Tauc's line is fitted where α is 100,000 to 400,000 per cm. The index is at 1550 nm, from that spectrum alone. The index leaves out the defects' absorption, below the Tauc gap or under 0.25 eV in r²SCAN. A nearly gapless cell's index can be a fifth from the others'.", "check_against_measurements": {"summary": "Against measurements on chalcogenide films and glasses, this method's mean error, and its root-mean-square error in a change, were: density 3% low and 4% (32 cases, and 1 with no value); Young's modulus 14% low and 20% (32 cases); index 7% high and 11% (18 cases); dielectric constant κ 4% high and 24% (8 cases, and 2 with no value); Tauc gap 22% low and 29% (27 cases). Over amorphous materials of all sorts, they were 1% high and 2% for 50 bond lengths, and 1% high and 13% for 53 coordination numbers. Between like materials the Tauc gap did no better than predicting no change. There were too few cases to judge dielectric constant κ. No formation energy or thermal conductivity was compared.", "properties": {"density": {"bar": "met", "least_change_taken_as_resolved": "10%"}, "Young's modulus": {"bar": "missed, with an error in a change of 20%, against a bar of 13% and 44% for predicting no change", "least_change_taken_as_resolved": "22%"}, "refractive index": {"bar": "missed, with an error in a change of 11%, against a bar of 3.5% and 22% for predicting no change", "least_change_taken_as_resolved": "13%"}, "mean bond length": {"bar": "missed, with an error in a change of 2.7% among films, against a bar of 2% and 22% for predicting no change", "least_change_taken_as_resolved": "4%"}, "mean coordination number": {"bar": "missed, with an error in a change of 13% (15% among films), against a bar of 10% and 69% for predicting no change", "least_change_taken_as_resolved": "17%"}}, "failed": {"Tauc gap, between like materials": "an error in a change of 29%, against a bar of 9% and 24% for predicting no change"}}, "atoms_in_the_cell": {"As": 24, "Sb": 20, "Se": 58}, "density_g_per_cm3": 4.833, "youngs_modulus_gpa": 18.596, "mean_coordination": 2.49, "mean_bond_length_angstrom": 2.533, "formation_energy_ev_per_atom": -0.087, "bulk_modulus_gpa": 14.985, "shear_modulus_gpa": 7.19, "failures": [], "structure_from_the_learned_potential": {"cubic_cell_side_angstrom": 14.492, "positions_angstrom": {"As": [[7.614, 6.399, 6.473], [9.603, 14.091, 1.639], [8.264, 2.595, 2.826], [14.31, 8.361, 3.976], [1.438, 1.594, 3.514], [2.919, 3.905, 9.787], [10.536, 3.229, 2.088], [11.734, 9.732, 5.087], [12.994, 4.946, 3.762], [6.104, 0.414, 11.604], [12.746, 0.442, 3.417], [13.782, 13.856, 9.153], [13.581, 5.453, 8.506], [10.744, 4.767, 10.868], [4.006, 8.016, 6.925], [6.515, 10.095, 14.243], [10.081, 5.249, 8.502], [1.728, 12.196, 11.397], [11.808, 13.918, 10.726], [12.197, 8.332, 10.654], [8.734, 2.728, 5.255], [2.995, 3.18, 6.499], [7.35, 13.109, 12.848], [6.293, 0.104, 1.133]], "Sb": [[14.264, 14.226, 13.743], [5.171, 8.565, 3.551], [4.462, 4.587, 2.929], [3.59, 13.913, 8.592], [5.729, 0.295, 5.014], [2.345, 11.659, 2.906], [4.948, 9.145, 10.939], [11.002, 11.769, 1.877], [7.314, 3.497, 14.325], [2.02, 6.865, 9.908], [8.898, 7.295, 14.188], [4.506, 13.023, 14.348], [10.472, 11.625, 11.777], [13.657, 5.996, 14.28], [3.45, 5.078, 13.383], [0.621, 9.842, 13.654], [6.865, 4.053, 10.243], [5.601, 11.28, 7.84], [11.475, 0.862, 7.111], [8.739, 9.689, 6.583]], "Se": [[4.911, 2.56, 9.32], [13.134, 4.747, 10.769], [7.625, 13.019, 2.437], [1.227, 9.679, 1.681], [10.482, 11.723, 4.438], [6.157, 13.848, 8.124], [13.285, 12.998, 2.095], [2.271, 13.549, 1.113], [12.277, 0.936, 12.49], [8.55, 3.348, 8.379], [12.415, 7.586, 8.38], [1.457, 2.625, 8.328], [13.98, 2.064, 2.118], [4.558, 6.555, 10.374], [7.475, 8.726, 1.478], [6.691, 10.892, 5.535], [2.981, 8.957, 4.963], [13.349, 11.808, 13.277], [2.495, 9.417, 10.088], [10.827, 5.512, 2.814], [8.14, 9.24, 12.599], [5.25, 6.235, 5.806], [7.845, 2.184, 11.859], [4.471, 0.959, 13.236], [11.059, 10.212, 9.656], [4.838, 1.179, 2.703], [6.42, 2.636, 5.886], [6.987, 5.834, 13.182], [8.75, 7.788, 4.835], [0.406, 11.776, 9.366], [2.061, 6.693, 7.312], [13.273, 6.654, 5.43], [8.232, 12.395, 10.717], [9.389, 14.136, 13.673], [7.222, 4.778, 2.51], [10.399, 0.96, 9.536], [0.147, 5.877, 2.2], [4.802, 10.978, 2.364], [1.246, 0.03, 11.549], [1.473, 3.743, 4.714], [3.287, 11.915, 6.914], [7.483, 8.032, 8.237], [2.073, 3.333, 11.946], [12.181, 8.875, 2.896], [3.281, 0.795, 5.932], [12.885, 8.472, 14.102], [4.086, 12.344, 10.762], [14.037, 10.295, 5.484], [9.368, 0.4, 5.579], [1.48, 6.829, 13.421], [9.922, 3.631, 14.3], [4.46, 8.977, 13.473], [3.153, 3.495, 0.926], [11.879, 4.157, 7.367], [3.966, 6.902, 1.898], [12.283, 12.907, 7.422], [0.088, 0.232, 4.991], [10.227, 7.069, 11.393]]}}, "structure_relaxed_by_dft": {"cubic_cell_side_angstrom": 14.467, "positions_angstrom": {"As": [[7.786, 6.498, 6.393], [9.514, 14.086, 1.738], [8.187, 2.573, 2.836], [14.361, 8.382, 3.884], [1.53, 1.761, 3.582], [3.018, 3.881, 9.917], [10.502, 3.211, 2.174], [11.826, 9.729, 5.151], [12.98, 4.947, 3.835], [6.197, 0.372, 11.583], [12.806, 0.478, 3.554], [13.732, 13.746, 9.015], [13.619, 5.496, 8.523], [10.801, 4.646, 10.98], [4.072, 7.961, 6.908], [6.513, 10.05, 14.229], [10.217, 5.046, 8.569], [1.704, 12.116, 11.326], [11.692, 13.74, 10.593], [12.028, 8.227, 10.63], [8.719, 2.602, 5.286], [3.049, 3.286, 6.62], [7.395, 13.122, 12.983], [6.188, 0.056, 1.14]], "Sb": [[14.136, 14.346, 13.571], [5.179, 8.612, 3.544], [4.451, 4.596, 2.961], [3.55, 14.032, 8.577], [5.723, 0.251, 5.092], [2.273, 11.659, 2.756], [5.009, 9.17, 10.923], [10.994, 11.797, 1.907], [7.346, 3.451, 14.321], [2.157, 6.854, 9.927], [8.899, 7.217, 14.051], [4.378, 13.048, 14.153], [10.385, 11.481, 11.974], [13.509, 5.953, 14.332], [3.383, 5.114, 13.435], [0.406, 9.802, 13.535], [6.9, 4.065, 10.317], [5.497, 11.302, 7.796], [11.232, 0.76, 6.898], [8.758, 9.879, 6.538]], "Se": [[4.946, 2.451, 9.41], [13.19, 4.937, 10.848], [7.532, 12.884, 2.358], [1.252, 9.616, 1.521], [10.474, 11.669, 4.489], [6.115, 13.865, 8.104], [13.272, 13.0, 2.187], [2.159, 13.565, 0.938], [12.185, 0.979, 12.214], [8.52, 3.343, 8.319], [12.399, 7.606, 8.34], [1.503, 2.716, 8.448], [13.994, 2.109, 2.201], [4.71, 6.582, 10.36], [7.51, 8.662, 1.437], [6.64, 11.002, 5.495], [3.022, 9.009, 5.001], [13.228, 11.88, 13.29], [2.606, 9.422, 9.929], [10.805, 5.5, 2.873], [8.088, 9.169, 12.507], [5.381, 6.273, 5.709], [7.943, 2.193, 11.887], [4.458, 1.011, 13.096], [10.879, 10.142, 9.747], [4.648, 0.896, 2.761], [6.393, 2.636, 5.879], [6.944, 5.782, 13.129], [8.839, 7.973, 4.786], [0.329, 11.645, 9.326], [2.162, 6.596, 7.329], [13.338, 6.711, 5.423], [8.164, 12.289, 10.873], [9.496, 14.165, 13.731], [7.202, 4.758, 2.506], [10.154, 0.585, 9.295], [0.131, 5.885, 2.233], [4.738, 10.956, 2.26], [1.194, 14.45, 11.433], [1.506, 3.884, 4.878], [3.22, 12.037, 6.854], [7.593, 8.096, 8.154], [2.041, 3.328, 12.027], [12.178, 8.933, 2.904], [3.276, 0.913, 5.956], [12.671, 8.407, 14.129], [4.064, 12.412, 10.73], [14.141, 10.311, 5.432], [9.147, 0.214, 5.379], [1.357, 6.823, 13.463], [9.958, 3.6, 14.339], [4.387, 9.042, 13.439], [3.196, 3.462, 0.949], [12.062, 3.916, 7.503], [3.952, 6.889, 1.916], [12.469, 12.902, 7.096], [0.27, 0.27, 5.012], [9.981, 6.937, 11.2]]}}, "run_times": ["melt and quench on a learned NEP in LAMMPS, and an anneal on PET-MAD-S 1.6, 6 runs (98 to 102 atoms): 1,037 to 1,105 s each on 4 vCPUs (AMD EPYC).", "r²SCAN+rVV10 relaxation in VASP, 6 runs (98 to 102 atoms): 384 to 907 s each on 16 vCPUs (AMD EPYC, Intel Xeon).", "r²SCAN response to a field in VASP, 4 runs (98 to 102 atoms): 1,882 to 3,195 s each on 16 vCPUs (AMD EPYC).", "r²SCAN+rVV10 force constants in VASP, 4 runs (98 to 102 atoms): 504 to 713 s each on 16 vCPUs (AMD EPYC).", "r²SCAN+rVV10 elastic constants in VASP, 6 runs (98 to 102 atoms): 573 to 1,424 s each on 16 vCPUs (AMD EPYC, Intel Xeon).", "HSE06 levels in VASP, 4 runs (98 to 102 atoms): 132 to 229 s each on 16 vCPUs (AMD EPYC, Intel Xeon).", "r²SCAN optical spectrum in VASP, 4 runs (98 to 102 atoms): 383 to 834 s each on 16 vCPUs (AMD EPYC, Intel Xeon)."]}